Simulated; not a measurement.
{"formula": "LiSr2OsN4", "space_group": "P2_1/m", "property": "refractive index and optical absorption", "method": {"name": "r²SCAN by independent particles, moved to HSE06's gap, without excitons, local fields, phonons or spin–orbit coupling", "program": "dft", "known_error": "We have no test on magnets, and in our tests on 54 other crystals with direct gaps over 1.2 eV, it missed the refractive index measured below the gap by 3% on average."}, "notes": ["Spin–orbit coupling, which is left out, may change the gap and this spectrum.", "The onsets share the error of HSE06's gap. We have no test on such magnets, and in our tests on 44 magnetic insulators of 3d metals HSE06 missed the measured gap by 0.7 eV on average.", "The remaining notes are on the crystal's structure and ground state.", "r²SCAN can choose the wrong magnetic order, or give one to a crystal that really has none."], "caution": "Some of these results are doubtful; see the notes after them.", "structure": {"cell": {"a": 6.162, "b": 5.824, "c": 6.895, "beta": 106.73}, "sites": [["Li", "2e", 0.1893, 0.25, 0.3117], ["Sr", "2e", 0.7229, 0.25, 0.4303], ["Sr", "2e", 0.7661, 0.25, 0.9414], ["Os", "2e", 0.2258, 0.25, 0.8019], ["N", "2e", 0.3842, 0.25, 0.067], ["N", "2e", 0.3957, 0.25, 0.6237], ["N", "4f", 0.0305, 0.0063, 0.7499]], "relaxed_in": "r²SCAN", "starting_structure": "a guess, made by putting other elements into another crystal's structure, and relaxing or resizing it with learned potentials"}, "values": {"refractive_index_at_long_wavelengths": 3.8, "electronic_permittivity": 14.5, "refractive_index_at_589_nm": 1.91, "refractive_index_at_589_nm_by_polarisation": {"nearly perpendicular to the bc plane": 1.74, "along b": 1.71, "at 9° from c": 2.25}, "birefringence_at_long_wavelengths": 0.656, "birefringence_at_589_nm": 0.532, "abbe_number": null, "onset_of_direct_absorption_at_1_per_μm_eV": 0.86, "onset_above_band_gap_eV": 0.0, "onset_of_direct_absorption_at_10_per_μm_eV": 0.86, "direct_absorption_at_589_nm_per_μm": 8.2, "efficiency_of_an_ideal_solar_cell_0.5_μm_thick_by_direct_absorption_percent": 27.4}, "ground_state": {"method": "r²SCAN", "program": "dft", "energy_above_hull_meV_per_atom": 0, "magnetic_order": "antiferromagnetic"}, "notes_on_the_results": {"notes": ["Every transition is moved up by 0.67 eV, which makes the least direct gap 0.86 eV, as in HSE06. That is also its band gap.", "The transition across r²SCAN's least direct gap is weak: its Kane energy 2|p|²/m is 0.14 eV, as a mean over polarisations. That is summed over the 2 transitions within about 0.03 eV of the lowest. No transition at that point up to 3.0 eV higher has a mean Kane energy of 1 eV. But absorption is strong just above that gap, so the transition across the least direct gap doesn't describe the edge.", "Up to 8 eV, the mean ε₂, smoothed by 0.1 eV, has peaks of 30 at 0.9 eV, 6.4 at 3.7 eV and 7.1 at 5.3 eV.", "Light of 589 nm lies above the direct gap, so the index there is the real part of a complex one, which we haven't tested and which can change fast with the wavelength. The mean index rises by 0.4523 from 656 to 486 nm, for an Abbe number of 2.0, which doesn't count, since the crystal absorbs at or near those wavelengths.", "Sunlight (AM1.5G) offers 52.2 mA/cm² above the band gap of 0.86 eV, of which a film 500 nm thick on a mirror, with no reflection at its front, absorbs 52.1. With only the radiative loss of a perfect absorber with that gap, a film's efficiency would be 27.4%. That is as uncertain as the absorption near the edge.", "The shift exceeds the gap that it corrects, so the strength of the absorption near the edge is uncertain. Where that absorption is strong, the index is uncertain too, even at long wavelengths. In a magnet one shift for all transitions is crude, and those within an ion's own shell, which colour many such crystals, are missing. If p, d or f levels of Os form a band edge, spin–orbit coupling mixes them, which can brighten a weak or forbidden transition, though not one that parity forbids.", "HSE06 can hold up moments and open a false gap in a compound of a 4d or 5d metal that is really a metal, as many ruthenates and molybdates are.", "The remaining notes are on the crystal's structure and ground state.", "In r²SCAN, a gap as narrow as this crystal's is often half the real one, or less."]}, "run_times": {"this_property": ["HSE06 single point with band energies, 3 runs (32 atoms, 18 k-points, spin-polarised): from 67 s (bands at 5 k-points) to 90 s (bands at 10 k-points) on 16 vCPUs (AMD EPYC), summing to 3.9 min.", "PBEsol+U single point, 2 runs (32 atoms, 9 k-points, spin-polarised): 11 to 13 s each on 4 vCPUs (AMD EPYC).", "PBEsol+U search for the lowest filling of the orbitals (32 atoms, 9 k-points, spin-polarised, light settings): 83 s on 4 vCPUs (AMD EPYC).", "r²SCAN single point with independent-particle optics (32 atoms, 105 k-points, 278 bands, k·p interpolation between the k-points, spin-polarised): 1.9 min on 16 vCPUs (AMD EPYC).", "r²SCAN single point with independent-particle optics (32 atoms, 105 k-points, 1 k-point for the optics, 97 empty bands, spin-polarised): 82 s on 16 vCPUs (AMD EPYC).", "Together these used 2.0 vCPU-hours."]}}